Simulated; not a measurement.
{"step": "AlCl2I* → AlClI* + Cl*", "face": "θ-CuAl₂(001)", "about": "Part of a network of reactions for the thermal atomic layer deposition of CuAl2 on itself. The slab was cut from the crystal at rev-vdW-DF2's lattice (a = 6.044, c = 4.870 Å), and is 7.1 Å thick, with its lowest 55% of atoms held and Al outermost. In rev-vdW-DF2 it had the lowest surface energy of 29 endings of 9 low-index faces that aren't polar, each in its smallest cell, at chemical potentials midway between those of the film's equilibria with its two neighbouring solids. In rev-vdW-DF2's tests of this slab with Cl, CO and an adatom, a finer k-mesh than the energies' moved an energy of adsorption by up to 0.07 eV (5.8%), a wider cell (where the site was the same) by 0.02 eV (1.8%), and more held layers by 0.10 eV (8.0%), where the percentages are of those energies' mean size. The film is taken to be this form of the crystal, though it may grow in another, or be amorphous.", "method": "Plane-wave PAW DFT in our DFT code. rev-vdW-DF2 made the structures and vibrations, from starts that learned potentials proposed, and r²SCAN+rVV10, optB88-vdW and RPBE are single points on those structures. optB88-vdW is close kin to rev-vdW-DF2, so their agreement shows little, and RPBE has no dispersion, so it binds large fragments too weakly. A star marks what is adsorbed. Each fragment is alone in its cell on a clean face, where a film that grows is crowded and rough. Energies are electronic, with no zero-point energy unless they say so. The slab is Al64Cu24, with its lowest 48 atoms held, in a cell of 1.46 nm² by 25 Å, with a dipole correction. Its k-mesh is 3×3 for structures and 3×3 for energies, which are extrapolated from a Gaussian smearing of 0.2 eV. Each energy had a search for lower electronic states. rev-vdW-DF2's also tested for a magnet, and the other methods have spin only where it found one. Wavenumbers are with the slab held still, so by the reduced mass the stretch of a bond to one of its atoms is too low, by up to about half where that atom is much the lighter. Reactants and products are each at their lowest found, and apart, from runs that aren't among those timed here. Free molecules and solids were relaxed in rev-vdW-DF2 too, in cells and meshes of their own, and each method has one cutoff for them and the slab. Atoms count as bonded within 1.22 times the sum of their covalent radii plus 0.1 Å, and hollows of different stacking aren't told apart.", "search": "The learned potential PET-MAD began 18 scans and 40 guesses with the bonds half made, and refined the lowest, which it also tried at 24 other places. Another learned potential climbed from 32 copies of the lowest tops. DFT tried 4 of the lowest paths, and a lower one may exist. Moves between sites and conformers are taken to be faster than the step. One calculator jumped between all these structures, which is the likely cause of any warning on its trajectory's energy.", "known_errors": ["Against 15 barriers of small molecules on Ru, Rh, Ir and NiAl, derived from measurements (three are those of functionals that match molecular beams, one of them RPBE), the mean absolute error was 0.41 eV (46% of the mean size) in rev-vdW-DF2, 0.50 (55%) in r²SCAN+rVV10, 0.35 (39%) in optB88-vdW and 0.16 (18%) in RPBE. On average rev-vdW-DF2 put the 7 from the gas 0.56 eV (77%) too low, the 5 splittings on the surface 0.29 eV (31%) too low and the 3 recombinations 0.28 eV (22%) too high. In rev-vdW-DF2, 29 differences between them of over 0.2 eV (0.87 on average) were 58% off, and 86% had the right sign. So rev-vdW-DF2 missed our pass mark (0.2 eV and 25%, with differences under 50% off and 85% right in sign). RPBE met it. Trends between faces are barely tested. No measured case had a halogen, a precursor or a large ligand, or was on Mo or a silicide.", "In all 26 whole reactions that were checked against tabulated enthalpies (of metal halides, carbonyls and RuO₄), all four methods put the way from the gaseous precursor to the film too far uphill, by a mean 1.6 to 1.9 eV a molecule (47% to 57% of the mean size). Their spread doesn't show this error, and how it's shared among the steps is unknown.", "A random 162 steps were searched again on PET-MAD alone, about three times as hard and from another seed. In rev-vdW-DF2 its top was over 0.1 eV lower (about 14% of a typical barrier) in 24, and that much higher in 11. Only 10 of the lower ones were converged saddles that lead to the products, and those were at most 0.5 eV lower.", "As a test of the program alone, VASP made r²SCAN+rVV10 single points on the same structures for 1099 steps of smaller fragments without spin. Its barriers differed from our DFT code's by a mean 0.004 eV (0.6% of their mean size), and by at most 0.03."], "outcome": "The top is a saddle that was converged on DFT's forces, with a negative curvature along its mode. DFT relaxations from its two sides gave the structures before and after it. Those could stop at 0.05 eV/Å, so either may be a shelf and no true minimum.", "top_above_the_reactants_eV": {"rev-vdW-DF2": 0.35, "r²SCAN+rVV10": 0.4, "optB88-vdW": 0.36, "RPBE": 0.35, "range": "0.05 eV, 14% of their mean size (0.05 eV without RPBE)"}, "top_above_the_free_molecule_eV": {"rev-vdW-DF2": -1.64, "r²SCAN+rVV10": -1.57, "optB88-vdW": -1.73, "RPBE": -0.88, "range": "0.85 eV, 58% of their mean size (0.16 eV without RPBE)", "signs": "agree"}, "reaction_energy_eV": {"rev-vdW-DF2": 0.09, "r²SCAN+rVV10": 0.09, "optB88-vdW": 0.04, "RPBE": 0.03, "range": "0.06 eV, of values near zero (0.05 eV without RPBE)", "signs": "too near zero to tell"}, "rates": {"about": "By transition-state theory, at kT/h over the highest in free energy of the top and the two sides, with no tunnelling, diffusion or count of equivalent paths. Where two fragments meet, a constant is per site, and is to be multiplied by both coverages. The adsorbate's atoms vibrate harmonically on a rigid slab, with imaginary modes and those under 50 cm⁻¹ raised to that, which understates the entropy of what is loosely bound.", "°C": [200, 300, 400], "forward": {"rev-vdW-DF2_zero_point_change_to_the_top_eV": -0.01, "rev-vdW-DF2_prefactor_over_the_top_at_300_°C_per_s": "3.0e+12", "log10_rate_constant_per_s": {"rev-vdW-DF2": [8.8, 9.5, 9.9], "r²SCAN+rVV10": [8.4, 9.1, 9.6], "optB88-vdW": [8.8, 9.5, 9.9], "RPBE": [8.9, 9.5, 10.0], "range": [0.5, 0.4, 0.4], "range_without_RPBE": [0.4, 0.4, 0.3]}}, "backward": {"rev-vdW-DF2_zero_point_change_to_the_top_eV": -0.01, "rev-vdW-DF2_prefactor_over_the_top_at_300_°C_per_s": "1.0e+12", "log10_rate_constant_per_s": {"rev-vdW-DF2": [9.2, 9.7, 10.1], "r²SCAN+rVV10": [8.8, 9.4, 9.8], "optB88-vdW": [8.7, 9.3, 9.7], "RPBE": [8.7, 9.2, 9.7], "range": [0.5, 0.5, 0.4], "range_without_RPBE": [0.5, 0.4, 0.4]}}, "from_the_gas": {"about": "Of an ideal gas that is trapped at every collision, and then either leaves or takes this step, on 15 sites a nm².", "collisions_per_site_and_s_at_10_Pa": [5400.0, 4900.0, 4500.0], "log10_chance_per_collision": {"rev-vdW-DF2": [0.0, 0.0, 0.0], "r²SCAN+rVV10": [0.0, 0.0, 0.0], "optB88-vdW": [0.0, 0.0, 0.0], "RPBE": [0.0, 0.0, 0.0], "range": [0.0, 0.0, 0.0], "range_without_RPBE": [0.0, 0.0, 0.0]}}}, "in_rev-vdW-DF2": {"apart": {"AlCl2I*": "Al to 1 Al; Cl to 1 Al; I to 1 Al", "AlClI*": "Al to 2 Al; I to 1 Al", "Cl*": "Cl to 1 Al"}, "along_the_path": {"before": {"eV_against_the_top_on_the_structures_mesh": -0.24, "parting_Al1–Cl3_Å": 2.33, "bonded": "Al to 1 Al; Cl to 1 Al (×2)"}, "top": {"eV_against_the_top_on_the_structures_mesh": 0.0, "parting_Al1–Cl3_Å": 3.11, "bonded": "Al to 3 Al; Cl to 1 Al (×2)"}, "after": {"eV_against_the_top_on_the_structures_mesh": -0.09, "parting_Al1–Cl3_Å": 3.99, "bonded": "Al to 3 Al; Cl to 1 Al (×2)"}}, "at_the_top": {"bonds_to_the_slab_Å": {"Al1–Al(s)": [2.54, 3.02, 3.13], "Cl2–Al(s)": [2.44], "Cl3–Al(s)": [2.23]}, "own_bonds_Å": {"Al1–Cl2": 2.3, "Al1–I4": 2.52}, "bader_charge_e": -1.47, "bader_charges_e": {"Al1": 0.94, "Cl2": -0.88, "Cl3": -0.83, "I4": -0.7}, "work_function_eV": {"clean": 4.06, "with_it": 4.73}, "largest_move_of_a_slab_atom_Å": 0.45, "wavenumbers_cm-1": "69i 19 23 59 65 81 96 142 154 254 346 373", "structure_Å": "Al1 0.00 0.00 2.30; Cl2 0.22 -2.27 2.56; Cl3 3.10 0.14 2.54; I4 -1.13 0.94 4.34; Al(s) -0.24 -2.13 0.17; Al(s) 0.72 1.04 0.10; Al(s) -2.12 -0.19 0.00; Al(s) 3.64 -0.02 0.38"}}, "notes": ["No barrier was sought between the gas and its adsorbed state."], "run_times": ["a search for a fragment's poses with the learned potential PET-MAD (92 atoms): 450 s on 16 vCPUs (AMD EPYC).", "a search for a step's saddles with the learned potential PET-MAD (92 atoms): 763 s on 16 vCPUs (AMD EPYC).", "rev-vdW-DF2 search for a saddle and its ends in our DFT code, with the learned potential PET-MAD choosing the steps, 2 runs (92 atoms): 664 to 1,124 s each on 16 vCPUs (AMD EPYC).", "rev-vdW-DF2 relaxation of a slab in our DFT code (88 atoms): 45 s on 16 vCPUs (AMD EPYC).", "rev-vdW-DF2 single point on a slab in our DFT code, with a search for lower electronic states, 3 runs (88 to 92 atoms): 29 to 266 s each on 16 vCPUs (AMD EPYC).", "r²SCAN+rVV10 single point on a slab in our DFT code, with a search for lower electronic states, 2 runs (88 to 92 atoms): 112 to 135 s each on 16 vCPUs (AMD EPYC).", "optB88-vdW single point on a slab in our DFT code, with a search for lower electronic states, 2 runs (88 to 92 atoms): 32 to 61 s each on 16 vCPUs (AMD EPYC).", "RPBE single point on a slab in our DFT code, with a search for lower electronic states, 2 runs (88 to 92 atoms): 34 to 39 s each on 16 vCPUs (AMD EPYC).", "searches for saddles and their ends with a learned potential, and not DFT (92 atoms): 18 s on one shared H100.", "rev-vdW-DF2 force constants of an adsorbate by finite differences in our DFT code (92 atoms): 536 s on 16 vCPUs (AMD EPYC)."]}